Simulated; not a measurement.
{"formula": "Mn3Pd2Au", "space_group": "P4/mmm", "property": "relaxed structure and formation energy", "method": {"name": "r²SCAN", "program": "dft", "known_error": "On magnetic metals in our tests, it missed measured formation enthalpies by 0.08 eV per atom and volumes by 2% on average. Its competing phases and elements may have used any of our builds. Put on one zero, their energies agreed within 0.13 meV per atom in nine of ten, but about one magnetic run in fifty ended in another state."}, "notes": ["A learned potential took the relaxation's first steps, and DFT finished it. No distortion of lower symmetry was looked for, except any that an order of spins or orbitals brings, so the crystal may be unstable against one.", "The values with spin–orbit coupling rest on a further run, with no atom moved and the spins started along c. All the others leave it out.", "The hull is built from a list of measured and predicted phases of these elements, in the same method. Most of those were relaxed by a learned potential and then loosely by DFT, which in a few left the potential's cell as it was.", "In our tests the cohesive energies of 22 transition metals missed by 0.4 eV per atom on average, and a compound carries its elements' errors in proportion.", "The states at the Fermi level are averaged over about 0.1 eV.", "A label such as Mn1 counts that element's sites, in the structure's order.", "The formation energy is relative to antiferromagnetic δ-Mn (lower in r²SCAN than its usual form), fcc Pd (ferromagnetic in r²SCAN, unlike the real metal; the moments lower that metal by about 10 meV per Pd atom) and fcc Au.", "Our list of phases has no other structure of this formula, so none was compared.", "r²SCAN can give a metal moments that are too large, or that the real one lacks, and can choose the wrong order.", "r²SCAN's large moments on Mn made several metals' volumes over 5% too large in our tests."], "caution": "Some of these results are doubtful; see the notes after them.", "structure": {"cell": {"a": 2.871, "c": 11.116}, "sites": [["Mn", "1a", 0, 0, 0], ["Mn", "2g", 0, 0, 0.3233], ["Pd", "2h", 0.5, 0.5, 0.1614], ["Au", "1d", 0.5, 0.5, 0.5]], "relaxed_in": "r²SCAN", "before_relaxation": {"source": "a calculated one from the Alexandria database", "space_group": "P4/mmm", "cell": {"a": 3.159, "c": 9.431}, "sites": [["Mn", "1a", 0, 0, 0], ["Mn", "2g", 0, 0, 0.3256], ["Pd", "2h", 0.5, 0.5, 0.1629], ["Au", "1d", 0.5, 0.5, 0.5]]}}, "values": {"formation_energy_eV_per_atom": -0.456, "energy_above_hull_meV_per_atom": 22, "cohesive_energy_eV_per_atom": 4.01, "band_gap_eV": 0.0, "states_at_fermi_level_per_eV_per_atom": 0.24, "unenhanced_sommerfeld_coefficient_mJ_per_K2_per_mol_of_atoms": 0.58, "density_g_per_cm3": 10.41, "volume_Å3_per_atom": 15.27, "magnetic_order": "antiferromagnetic", "kind_of_order_is_decided_in_this_method": true, "net_moment_μB_per_formula_unit": 0.0, "formation_energy_with_spin_orbit_eV_per_atom": -0.461, "band_gap_with_spin_orbit_eV": 0.0, "states_at_fermi_level_with_spin_orbit_per_eV_per_atom": 0.25, "dimensions_of_bonding": 3, "is_polar": false, "nearest_neighbours_Å": {"Mn–Pd": 2.71, "Mn–Au": 2.82}, "neighbours": {"Mn1": "8 Pd at 2.71 Å and 4 Mn at 2.87 Å [cuboctahedron]", "Mn2": "4 Pd at 2.71 Å, 4 Au at 2.82 Å and 4 Mn at 2.87 Å [cuboctahedron]", "Pd": "8 Mn at 2.71 Å and 4 Pd at 2.87 Å [cuboctahedron]", "Au": "8 Mn at 2.82 Å and 4 Au at 2.87 Å [cuboctahedron]"}, "shortest_distances_of_other_pairs_Å": {"Pd–Au": 3.76}, "lowest_mixture_of_other_formulas": [{"formula": "MnPd", "space_group": "P4/mmm", "share_of_atoms": 0.667, "formation_energy_eV_per_atom": -0.544, "structure_is_from": "the Materials Project"}, {"formula": "MnAu", "space_group": "P4/mmm", "share_of_atoms": 0.333, "formation_energy_eV_per_atom": -0.345, "structure_is_from": "the Materials Project"}], "energy_above_that_mixture_meV_per_atom": 22}, "notes_on_the_results": {"notes": ["The crystal's relaxation moved far from the starting structure.", "Its electrons could fill whole bands, but these overlap the next by at least 1.24 eV."]}, "run_times": {"relaxation_and_ground_state": ["The learned potential PET-OMat, first guess at the structure, which DFT may not use (6 atoms): 8 s on 4 vCPUs (AMD EPYC).", "r²SCAN single point, 29 runs (spin-polarised): from 4 s (6 atoms, 128 k-points) to 35 s (12 atoms, 242 k-points, light settings) on 4 vCPUs, summing to 9.0 min.", "r²SCAN single point, 9 runs (12 atoms, spin-polarised): from 9 s (256 k-points, light settings) to 32 s (512 k-points) on 16 vCPUs, summing to 2.2 min.", "r²SCAN relaxation, 12 runs (spin-polarised): from 9 s (12 atoms, 243 k-points, 2 steps) to 57 s (12 atoms, 512 k-points, 5 steps) on 16 vCPUs, summing to 4.2 min.", "r²SCAN single point with band energies (12 atoms, 512 k-points, bands at 119 k-points, spin-polarised): 31 s on 16 vCPUs (Intel Xeon).", "r²SCAN single point with density of states (12 atoms, 147 k-points, 1,176-point k-mesh for the density of states, spin-polarised): 17 s on 16 vCPUs (Intel Xeon).", "r²SCAN+SOC single point with density of states (12 atoms, 147 k-points, 1,176-point k-mesh for the density of states): 37 s on 16 vCPUs (AMD EPYC).", "Together these used 2.7 vCPU-hours."]}}